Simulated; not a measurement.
{"series": "Zr adatoms at steps of Rh", "what_changes": "the step", "about": "These values are gathered from the members' own records, and the series may have further members that aren't given here. A pair of members is compared in the methods that have both. The methods disagree on it if two put it in opposite orders, each by more than any stated margin, and it's otherwise too close to tell if one is within that margin. Signs are counted likewise. A percentage is null where the mean size is within the margin. Agreement between methods doesn't show that they're right.", "quantities": [{"quantity": "barrier for hopping along the step's foot, in eV", "methods_and_checks": ["Plane-wave PAW in the DFT code. Sites and paths were searched on a learned potential that was corrected to each member's first method, and were converged in every semilocal one, while any hybrid's values are single points. The steps lie only four to six rows apart, and wider terraces weren't tried. That, the slab's thinness and its k-mesh can each move a small value by a large part of itself. A barrier for hopping is the highest saddle on the lowest route that was found from the adatom's lowest site to a copy of it, less that site's energy. Against 5 measured barriers along steps, r²SCAN+rVV10's median error is 35% (0.27 eV), and against 10 measured Ehrlich–Schwoebel barriers it is 0.15 eV (120% of their mean size), with 0.68 eV the worst. PBEsol's are 39% and 136%, and RPBE's 30% and 98%. Always guessing the median measured value would err by 18% and 0.05 eV (44%), so both miss our marks. It was noticed afterwards that one measured descent probably counts from a trap at the step's brink. Counted so, r²SCAN+rVV10's median error falls to 0.10 eV (85%), which still misses. Real steps have kinks, at which descent can be easier."], "members": [{"member": "a B step (with a triangular microfacet) of Rh(111)", "note": "Its own record lists a doubt.", "PBEsol": 0.326, "r²SCAN+rVV10": 0.323, "RPBE": 0.28}, {"member": "a close-packed step of Rh(100)", "note": "Its own record lists a doubt.", "PBEsol": 0.567, "r²SCAN+rVV10": 0.574, "RPBE": 0.537}, {"member": "an A step (with a square microfacet) of Rh(111)", "note": "Its own record lists a doubt.", "PBEsol": 0.391, "r²SCAN+rVV10": 0.37, "RPBE": 0.375}], "agreement": {"margin": 0.02, "all methods": {"on_each_member's_sign": {"agree": 3, "disagree": 0}, "on_each_pair's_order": {"agree": 3, "disagree": 0}}, "r²SCAN+rVV10 against PBEsol": {"on_each_member's_sign": {"agree": 3, "disagree": 0}, "on_each_pair's_order": {"agree": 3, "disagree": 0}, "mean_difference": -0.00567, "mean_absolute_difference_as_percent_of_the_mean_size": 2.4, "mean_absolute_difference_in_changes_between_members_as_percent_of_their_mean_size": 11.6}, "RPBE against PBEsol": {"on_each_member's_sign": {"agree": 3, "disagree": 0}, "on_each_pair's_order": {"agree": 3, "disagree": 0}, "mean_difference": -0.0307, "mean_absolute_difference_as_percent_of_the_mean_size": 7.2, "mean_absolute_difference_in_changes_between_members_as_percent_of_their_mean_size": 12.4}}}, {"quantity": "Ehrlich–Schwoebel barrier, by a hop, in eV", "methods_and_checks": ["Plane-wave PAW in the DFT code. Sites and paths were searched on a learned potential that was corrected to each member's first method, and were converged in every semilocal one, while any hybrid's values are single points. The steps lie only four to six rows apart, and wider terraces weren't tried. That, the slab's thinness and its k-mesh can each move a small value by a large part of itself. An Ehrlich–Schwoebel barrier is the descent's saddle less that of the terrace's hop. Against 5 measured barriers along steps, r²SCAN+rVV10's median error is 35% (0.27 eV), and against 10 measured Ehrlich–Schwoebel barriers it is 0.15 eV (120% of their mean size), with 0.68 eV the worst. PBEsol's are 39% and 136%, and RPBE's 30% and 98%. Always guessing the median measured value would err by 18% and 0.05 eV (44%), so both miss our marks. It was noticed afterwards that one measured descent probably counts from a trap at the step's brink. Counted so, r²SCAN+rVV10's median error falls to 0.10 eV (85%), which still misses. Real steps have kinks, at which descent can be easier."], "members": [{"member": "a B step (with a triangular microfacet) of Rh(111)", "note": "Its own record lists a doubt.", "PBEsol": 0.827, "r²SCAN+rVV10": 0.845, "RPBE": 0.755}, {"member": "a close-packed step of Rh(100)", "note": "Its own record lists a doubt.", "PBEsol": 0.951, "r²SCAN+rVV10": 0.996, "RPBE": 0.842}, {"member": "an A step (with a square microfacet) of Rh(111)", "note": "Its own record lists a doubt.", "PBEsol": 0.905, "r²SCAN+rVV10": 0.909, "RPBE": 0.821}], "agreement": {"margin": 0.02, "all methods": {"on_each_member's_sign": {"agree": 3, "disagree": 0}, "on_each_pair's_order": {"agree": 3, "disagree": 0}}, "r²SCAN+rVV10 against PBEsol": {"on_each_member's_sign": {"agree": 3, "disagree": 0}, "on_each_pair's_order": {"agree": 3, "disagree": 0}, "mean_difference": 0.0223, "mean_absolute_difference_as_percent_of_the_mean_size": 2.5, "mean_absolute_difference_in_changes_between_members_as_percent_of_their_mean_size": 33.1}, "RPBE against PBEsol": {"on_each_member's_sign": {"agree": 3, "disagree": 0}, "on_each_pair's_order": {"agree": 3, "disagree": 0}, "mean_difference": -0.0883, "mean_absolute_difference_as_percent_of_the_mean_size": 9.9, "mean_absolute_difference_in_changes_between_members_as_percent_of_their_mean_size": 29.8}}}, {"quantity": "Ehrlich–Schwoebel barrier, by exchange, in eV", "methods_and_checks": ["Plane-wave PAW in the DFT code. Sites and paths were searched on a learned potential that was corrected to each member's first method, and were converged in every semilocal one, while any hybrid's values are single points. The steps lie only four to six rows apart, and wider terraces weren't tried. That, the slab's thinness and its k-mesh can each move a small value by a large part of itself. An Ehrlich–Schwoebel barrier is the descent's saddle less that of the terrace's hop. Against 5 measured barriers along steps, r²SCAN+rVV10's median error is 35% (0.27 eV), and against 10 measured Ehrlich–Schwoebel barriers it is 0.15 eV (120% of their mean size), with 0.68 eV the worst. PBEsol's are 39% and 136%, and RPBE's 30% and 98%. Always guessing the median measured value would err by 18% and 0.05 eV (44%), so both miss our marks. It was noticed afterwards that one measured descent probably counts from a trap at the step's brink. Counted so, r²SCAN+rVV10's median error falls to 0.10 eV (85%), which still misses. Real steps have kinks, at which descent can be easier."], "members": [{"member": "a B step (with a triangular microfacet) of Rh(111)", "note": "Its own record lists a doubt.", "PBEsol": 0.2, "r²SCAN+rVV10": 0.155, "RPBE": 0.121}, {"member": "a close-packed step of Rh(100)", "note": "Its own record lists a doubt.", "PBEsol": 0.379, "r²SCAN+rVV10": 0.361, "RPBE": 0.249}, {"member": "an A step (with a square microfacet) of Rh(111)", "note": "Its own record lists a doubt.", "PBEsol": 0.45, "r²SCAN+rVV10": 0.45, "RPBE": 0.354}], "agreement": {"margin": 0.02, "all methods": {"on_each_member's_sign": {"agree": 3, "disagree": 0}, "on_each_pair's_order": {"agree": 3, "disagree": 0}}, "r²SCAN+rVV10 against PBEsol": {"on_each_member's_sign": {"agree": 3, "disagree": 0}, "on_each_pair's_order": {"agree": 3, "disagree": 0}, "mean_difference": -0.021, "mean_absolute_difference_as_percent_of_the_mean_size": 6.1, "mean_absolute_difference_in_changes_between_members_as_percent_of_their_mean_size": 18.0}, "RPBE against PBEsol": {"on_each_member's_sign": {"agree": 3, "disagree": 0}, "on_each_pair's_order": {"agree": 3, "disagree": 0}, "mean_difference": -0.102, "mean_absolute_difference_as_percent_of_the_mean_size": 29.6, "mean_absolute_difference_in_changes_between_members_as_percent_of_their_mean_size": 20.4}}}, {"quantity": "energy at the step's foot, from the terrace, in eV", "methods_and_checks": ["Plane-wave PAW in the DFT code. Sites and paths were searched on a learned potential that was corrected to each member's first method, and were converged in every semilocal one, while any hybrid's values are single points. The steps lie only four to six rows apart, and wider terraces weren't tried. That, the slab's thinness and its k-mesh can each move a small value by a large part of itself. It is negative where the step's foot binds the adatom more strongly than the terrace does. It wasn't checked against measurements."], "members": [{"member": "a B step (with a triangular microfacet) of Rh(111)", "note": "Its own record lists a doubt.", "PBEsol": -0.834, "r²SCAN+rVV10": -0.814, "RPBE": -0.685}, {"member": "a close-packed step of Rh(100)", "note": "Its own record lists a doubt.", "PBEsol": -0.526, "r²SCAN+rVV10": -0.51, "RPBE": -0.435}, {"member": "an A step (with a square microfacet) of Rh(111)", "note": "Its own record lists a doubt.", "PBEsol": -1.088, "r²SCAN+rVV10": -1.085, "RPBE": -0.936}], "agreement": {"margin": 0.02, "all methods": {"on_each_member's_sign": {"agree": 3, "disagree": 0}, "on_each_pair's_order": {"agree": 3, "disagree": 0}}, "r²SCAN+rVV10 against PBEsol": {"on_each_member's_sign": {"agree": 3, "disagree": 0}, "on_each_pair's_order": {"agree": 3, "disagree": 0}, "mean_difference": 0.013, "mean_absolute_difference_as_percent_of_the_mean_size": 1.6, "mean_absolute_difference_in_changes_between_members_as_percent_of_their_mean_size": 3.0}, "RPBE against PBEsol": {"on_each_member's_sign": {"agree": 3, "disagree": 0}, "on_each_pair's_order": {"agree": 3, "disagree": 0}, "mean_difference": 0.131, "mean_absolute_difference_as_percent_of_the_mean_size": 16.0, "mean_absolute_difference_in_changes_between_members_as_percent_of_their_mean_size": 10.9}}}, {"quantity": "adsorption energy at the step's foot, in eV", "methods_and_checks": ["Plane-wave PAW in the DFT code. Sites and paths were searched on a learned potential that was corrected to each member's first method, and were converged in every semilocal one, while any hybrid's values are single points. The steps lie only four to six rows apart, and wider terraces weren't tried. That, the slab's thinness and its k-mesh can each move a small value by a large part of itself. An adsorption energy is from the clean slab and the free atom, and is negative where the atom binds. Against 26 measured adsorption energies of metal atoms, nearly all on metals, r²SCAN+rVV10's median error is 26% (0.53 eV; always guessing the measured median gives 15%), and it binds too strongly in 21. That misses our mark of 10%."], "members": [{"member": "a B step (with a triangular microfacet) of Rh(111)", "note": "Its own record lists a doubt.", "PBEsol": -9.015, "r²SCAN+rVV10": -8.306, "RPBE": -7.59}, {"member": "a close-packed step of Rh(100)", "note": "Its own record lists a doubt.", "PBEsol": -9.313, "r²SCAN+rVV10": -8.62, "RPBE": -7.887}, {"member": "an A step (with a square microfacet) of Rh(111)", "note": "Its own record lists a doubt.", "PBEsol": -9.303, "r²SCAN+rVV10": -8.588, "RPBE": -7.869}], "agreement": {"margin": 0.02, "all methods": {"on_each_member's_sign": {"agree": 3, "disagree": 0}, "on_each_pair's_order": {"agree": 2, "disagree": 0, "too_close_to_tell": 1}}, "r²SCAN+rVV10 against PBEsol": {"on_each_member's_sign": {"agree": 3, "disagree": 0}, "on_each_pair's_order": {"agree": 2, "disagree": 0, "too_close_to_tell": 1}, "mean_difference": 0.706, "mean_absolute_difference_as_percent_of_the_mean_size": 7.7, "mean_absolute_difference_in_changes_between_members_as_percent_of_their_mean_size": 7.4}, "RPBE against PBEsol": {"on_each_member's_sign": {"agree": 3, "disagree": 0}, "on_each_pair's_order": {"agree": 2, "disagree": 0, "too_close_to_tell": 1}, "mean_difference": 1.43, "mean_absolute_difference_as_percent_of_the_mean_size": 15.5, "mean_absolute_difference_in_changes_between_members_as_percent_of_their_mean_size": 3.0}}}]}